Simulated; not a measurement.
{"formula": "La4CoAu2", "space_group": "C2/m", "property": "electric field gradients and quadrupole couplings", "method": {"name": "r²SCAN", "program": "dft", "known_error": "These runs use's own PAW data, which differ from the ground state's."}, "notes": ["The gradients are for atoms at rest. Vzz is the tensor's principal value of largest size. A coupling is the size of eQVzz/h, for the isotope's tabulated quadrupole moment Q (Stone, IAEA, INDC(NDS)-0833, 2021). A site's number counts its element's sites in the structure's order.", "Spin–orbit coupling is left out, which can move the gradients at and beside Au. In our tests it moved some heavy elements' by next to nothing, and Bi's in Bi₂Se₃ by over half.", "The remaining notes are on the crystal's structure and ground state.", "r²SCAN puts the magnetic metals Cr, Fe and Co too low in energy beside many of their compounds, so one that has been made can seem unstable, most of all where that element is among its competing phases."], "caution": "Some of these results are doubtful; see the notes after them.", "values": {"sites": {"La1": {"Vzz_1e21_V_per_m2": -4.43, "asymmetry": 0.59, "isotope": "139La", "quadrupole_coupling_size_MHz": 22.1, "highest_NQR_line_MHz": 4.56}, "La2": {"Vzz_1e21_V_per_m2": 5.51, "asymmetry": 0.84, "isotope": "139La", "quadrupole_coupling_size_MHz": 27.5, "highest_NQR_line_MHz": 5.43}, "Co": {"Vzz_1e21_V_per_m2": 4.02, "asymmetry": 0.95, "isotope": "59Co", "quadrupole_coupling_size_MHz": 40.8, "highest_NQR_line_MHz": 7.89}, "Au": {"Vzz_1e21_V_per_m2": 12.1, "asymmetry": 0.48, "Vzz_axis": "along b", "isotope": "197Au", "quadrupole_coupling_size_MHz": 160, "highest_NQR_line_MHz": 82.8}}}, "structure": {"cell": {"a": 13.544, "b": 4.019, "c": 8.964, "beta": 124.05}, "sites": [["La", "4i", 0.0713, 0, 0.3675], ["La", "4i", 0.3427, 0, 0.9267], ["Co", "2a", 0, 0, 0], ["Au", "4i", 0.3738, 0, 0.3189]], "relaxed_in": "r²SCAN", "starting_structure": "a calculated one from the Alexandria database"}, "ground_state": {"method": "r²SCAN", "program": "dft", "energy_above_hull_meV_per_atom": 61, "magnetic_order": "none"}, "notes_on_the_results": {"notes": ["By Löwdin's projections in the DFT code, Au's d orbitals hold 9.59 electrons, and dxy + dx²−y² − (dxz + dyz)/2 − dz² is 0.00, with z along the axis of Vzz. These counts move charge from anions to cations, so they compare only between sites with like neighbours, and to about 0.03 electron. A positive imbalance makes Vzz more positive, but uneven p orbitals, which aren't counted, often outweigh it.", "The gradient at Au is less sure than the known error says. Those of linear gold(I) were 11 to 38% too small, and those of square-planar gold(III) up to 1.9 mm/s off, most of all where the measured one is near zero.", "At La1, La2 and Co, a coarser mesh of k-points may change the gradient by up to a quarter, or by 0.04 × 10²¹ V/m² where it is small.", "Where the asymmetry is near 1, Vzz's sign and axis say little."]}, "run_times": {"this_property": ["r²SCAN single point with electric field gradients (7 atoms, 1,944 k-points): 95 s on 16 vCPUs (Intel Xeon).", "r²SCAN single point with electric field gradients on a coarser k-mesh as a check (7 atoms, 1,029 k-points): 2.1 min on 4 vCPUs (Intel Xeon).", "r²SCAN single point (7 atoms, 450 k-points): 17 s on 16 vCPUs (AMD EPYC).", "Together these used 38 vCPU-minutes."]}}